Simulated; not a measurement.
{"formula": "RbNa3Cu2As2", "space_group": "Pm", "property": "effective masses", "method": {"name": "r²SCAN without spin–orbit coupling or phonons, as the bare bands' conductivity masses, averaged over each edge's carriers at 300 K", "program": "The DFT code and BoltzTraP2 26.3.1"}, "notes": ["A carrier's mass is the harmonic mean over directions.", "The distance to the next band is the least at one k-point, among the states within 0.1 eV of the edge.", "Coordinates of k are in the reciprocal axes of the conventional cell."], "caution": "Some of these results are doubtful; see the notes after them.", "structure": {"cell": {"a": 5.582, "b": 5.361, "c": 6.52, "beta": 105.2}, "sites": [["Rb", "1a", 0, 0, 0], ["Na", "1a", 0.3668, 0, 0.6745], ["Na", "1b", 0.1108, 0.5, 0.3643], ["Na", "1b", 0.7567, 0.5, 0.6684], ["Cu", "2c", 0.5696, 0.2582, 0.191], ["As", "1a", 0.7931, 0, 0.4595], ["As", "1b", 0.3524, 0.5, 0.9063]], "relaxed_in": "r²SCAN", "starting_structure": "a calculated one from the Open Quantum Materials Database"}, "values": {"electron_mass_mₑ": 0.25, "electron_masses_by_direction_mₑ": {"along b": 0.14, "at 4° from the normal to the ab plane": 0.35, "at 4° from a": 0.53}, "electron_density_of_states_mass_mₑ": 0.28, "effective_density_of_conduction_states_at_300_K_per_cm3": 3.7e+18, "conduction_bottom_at": "Γ", "distance_to_the_next_conduction_band_eV": 0.92, "hole_mass_mₑ": 0.86, "hole_masses_by_direction_mₑ": {"along b": 0.36, "at 15° from the normal to the ab plane": 2.1, "at 15° from a": 4.6}, "hole_density_of_states_mass_mₑ": 1.4, "effective_density_of_valence_states_at_300_K_per_cm3": 4.2e+19, "valence_top_at": "zone-boundary point k = (0, 0, 0.5)", "distance_to_the_next_valence_band_eV": 0.03}, "ground_state": {"method": "r²SCAN", "program": "dft", "energy_above_hull_meV_per_atom": 47, "magnetic_order": "none"}, "notes_on_the_results": {"notes": ["The gap of these bands, 0.61 eV, is well under HSE06's with spin–orbit coupling, 1.05, so a light band's mass is probably too light.", "The remaining notes are on the crystal's structure and ground state.", "At its size, the gap in r²SCAN is typically 20 to 40% too narrow, by our tests, and can be under half the real one."], "on_the_method": {"known_error": "These bands' gap is far from HSE06's, which our tests don't cover, and a light band's mass can then be off by a factor of two or more."}}, "run_times": {"this_property": ["r²SCAN single point with band energies (8 atoms, 120 k-points, bands at 93 k-points): 39 s on 4 vCPUs (Intel Xeon).", "r²SCAN single point with band energies, 4 runs (8 atoms, 120 k-points): from 14 s (bands at 320 k-points) to 32 s (bands at 291 k-points) on 16 vCPUs (Intel Xeon), summing to 95 s.", "BoltzTraP2, band interpolation and Boltzmann transport (8 atoms, 3 bands, 600 irreducible k-points): 5 s on 4 vCPUs (AMD EPYC).", "Together these used 28 vCPU-minutes."]}}